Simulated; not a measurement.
{"formula": "BaSrPbCl6", "space_group": "P-31c", "property": "relaxed structure and formation energy", "method": {"name": "r²SCAN+rVV10", "program": "dft"}, "notes": ["A learned potential took the relaxation's first steps, and DFT finished it. No distortion of lower symmetry was looked for, except any that an order of spins or orbitals brings, so the crystal may be unstable against one.", "The values with spin–orbit coupling rest on a further run, with no atom moved. All the others leave it out. In our tests on four compounds of Pb, formation energies lay 0.12 eV per atom below measured enthalpies on average without the coupling, and 0.03 below with it.", "The hull is built from a list of measured and predicted phases of these elements, in the same method. Most of those were relaxed by a learned potential and then loosely by DFT, which in a few left the potential's cell as it was.", "Without spin–orbit coupling, which lowers free atoms of Tl, Pb, Bi and Po, the cohesive energy is too high.", "The formation energy is relative to bcc Ba, fcc Sr (ferromagnetic in r²SCAN+rVV10, unlike the real metal; the moments lower that metal by about 8 meV per Sr atom), fcc Pb and Cl₂ molecules.", "Our list of phases has no other structure of this formula, so none was compared.", "Without spin–orbit coupling, the gap in r²SCAN+rVV10 of a halide of Tl or Pb is typically about 10% too narrow.", "With spin–orbit coupling a gap in r²SCAN+rVV10 is usually too narrow, so it needn't be nearer the real one than the gap without."], "values": {"formation_energy_eV_per_atom": -2.373, "energy_above_hull_meV_per_atom": 104, "cohesive_energy_eV_per_atom": 4.06, "band_gap_eV": 4.97, "gap_is_direct": false, "least_direct_gap_eV": 5.0, "density_g_per_cm3": 3.5, "volume_Å3_per_atom": 33.98, "magnetic_order": "none", "formation_energy_with_spin_orbit_eV_per_atom": -2.338, "band_gap_with_spin_orbit_eV": 4.13, "least_direct_gap_with_spin_orbit_eV": 4.13, "dimensions_of_bonding": 3, "is_polar": false, "nearest_neighbours_Å": {"Pb–Cl": 2.88, "Sr–Cl": 2.88, "Ba–Cl": 3.07}, "neighbours": {"Ba": "6 Cl at 3.07 Å [BaCl₆ octahedron, angles 85 to 95°]", "Sr": "6 Cl at 2.88 Å [SrCl₆ octahedron, angles 84 to 94°]", "Pb": "6 Cl at 2.88 Å [PbCl₆ octahedron, angles 83 to 94°]", "Cl": "1 Sr at 2.88 Å, 1 Pb at 2.88 Å and 1 Ba at 3.07 Å"}, "lowest_mixture_of_other_formulas": [{"formula": "Ba2SrCl6", "space_group": "P-62m", "share_of_atoms": 0.5, "formation_energy_eV_per_atom": -3.001, "structure_is_by_analogy": true}, {"formula": "PbCl2", "space_group": "Pnma", "share_of_atoms": 0.333, "formation_energy_eV_per_atom": -1.464, "structure_is_from": "the Materials Project"}, {"formula": "SrCl2", "space_group": "Pnma", "share_of_atoms": 0.167, "formation_energy_eV_per_atom": -2.932, "structure_is_by_analogy": true}], "energy_above_that_mixture_meV_per_atom": 104}, "structure": {"cell": {"a": 7.448, "c": 12.733}, "sites": [["Ba", "2b", 0, 0, 0], ["Sr", "2c", "1/3", "2/3", 0.25], ["Pb", "2d", "2/3", "1/3", 0.25], ["Cl", "12i", 0.0006, 0.3496, 0.1277]], "relaxed_in": "r²SCAN+rVV10", "before_relaxation": {"source": "a calculated one from the Alexandria database", "space_group": "P-31c", "cell": {"a": 7.499, "c": 13.26}, "sites": [["Ba", "2b", 0, 0, 0], ["Sr", "2c", "1/3", "2/3", 0.25], ["Pb", "2d", "2/3", "1/3", 0.25], ["Cl", "12i", 0.0008, 0.3468, 0.131]]}}, "notes_on_the_results": {"notes": ["Through its 6 Cl, Ba shares corners with 6 Sr and 6 Pb. Through its 6 Cl, Sr shares edges with 3 Pb, and corners with 6 Ba. Through its 6 Cl, Pb shares edges with 3 Sr, and corners with 6 Ba.", "The SrCl₂ in the mixture lies 9 meV per atom below a measured form, which is in space group Fm-3m (COD 1541509).", "No moments survive from a start with parallel spins.", "The band gap is indirect, from M to Γ. The least direct gap lies at Γ."], "on_the_method": {"known_error": "On compounds with a large volume per atom in our tests, it missed measured formation enthalpies by 0.06 eV per atom and volumes by 1.7% on average. Its competing phases and elements may have used any of our builds. Put on one zero, their energies agreed within 0.13 meV per atom in nine of ten, but about one magnetic run in fifty ended in another state."}}, "run_times": {"relaxation_and_ground_state": ["The learned potential PET-MAD, first guess at the structure, which DFT may not use (18 atoms): 12 s on 4 vCPUs (Intel Xeon).", "r²SCAN+rVV10 single point, 2 runs (18 atoms): 12 s (12 k-points) and 31 s (18 k-points, spin-polarised) on 4 vCPUs (Intel Xeon).", "r²SCAN+rVV10 single point (18 atoms, 75 k-points): 5 s on 16 vCPUs (Intel Xeon).", "r²SCAN+rVV10 relaxation (18 atoms, 18 k-points, 6 steps): 8 s on 16 vCPUs (Intel Xeon).", "r²SCAN+rVV10 single point with band energies (18 atoms, 18 k-points, bands at 25 k-points): 8 s on 16 vCPUs (Intel Xeon).", "r²SCAN+rVV10 single point with band energies (18 atoms, 18 k-points, bands at 9 k-points): 24 s on 4 vCPUs (Intel Xeon).", "r²SCAN+rVV10+SOC single point with band energies, 2 runs (18 atoms, 12 k-points): 14 s (bands at 9 k-points) and 27 s (with a search for the band edges over many further k-points) on 16 vCPUs (Intel Xeon).", "Together these used 22 vCPU-minutes."]}}